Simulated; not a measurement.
{"formula": "TiO2", "space_group": "I4_1/amd", "property": "the optical frequencies, with the atoms that move in each", "method": {"name": "lattice dynamics at Γ, starting from the crystal as relaxed in RPBE", "program": "our DFT code", "run_in": "RPBE", "as_run": ["Our DFT code calculated the vibrations at Γ by perturbation theory in RPBE, for the relaxed crystal."], "in_general": "The harmonic frequencies at the zone centre of the primitive cell are calculated in the ground state's own method and magnetic order, for a metal or an insulator. They leave out the longitudinal shift, anharmonicity and the rest of the zone, so they can't show that a crystal is stable. Against 15 or more crystals' measurements, r²SCAN's and HSE06's highest frequency was typically 2 or 3% off, more if soft. Our DFT code gives the force constants, or VASP the forces on displaced atoms, from which our own scripts take them. The scripts impose the crystal's symmetry and the acoustic sum rule, and find the modes."}, "notes": ["Our DFT code calculated the vibrations at Γ by perturbation theory in RPBE, for the relaxed crystal."], "structure": {"origin_choice": 2, "cell": {"a": 3.824, "c": 9.803}, "sites": [["Ti", "4a", 0, 0.75, 0.125], ["O", "8e", 0, 0.25, 0.0807]], "relaxed_in": "RPBE", "starting_structure": "a measured one from the Crystallography Open Database"}, "values": {"lowest_optical_vibration_at_Γ_in_cm⁻¹": 82, "highest_vibration_at_Γ_without_the_longitudinal_shift_in_cm⁻¹": 581}, "notes_on_the_results": {"notes": ["Optical vibrations at Γ in cm⁻¹, each with the element that has the largest share of its kinetic energy: 82 (×2, 100% Ti), 176 (×2, 60% O), 178 (×2, 100% O), 281 (60% O), 347 (95% Ti), 377 (×2, 100% O), 469 (95% O), 482 (100% O), 510 (100% O), 581 (×2, 100% O). In a polar crystal these are the transverse frequencies.", "Each element's frequency in cm⁻¹, if one of its atoms moved in every primitive cell, all in step, with the other atoms held, as a root mean square over sites and directions: Ti 180 and O 389. That leaves out the forces between an atom and its own copies, the nearest 3.8 Å away, so an atom that moved alone could be far faster. The root mean square of all the frequencies at Γ, with the three acoustic ones as zero, is 334 cm⁻¹."]}, "run_times": {"this_calculation": ["Our DFT code, RPBE DFPT Γ-point phonons with their ground state (6 atoms, 200 k-points): 18 s on 4 vCPUs (Intel Xeon)."]}}